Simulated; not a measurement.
{"material": "amorphous SiO₂/largely crystalline HfO₂ with an oxide layer of 75% Ga and 25% Sn", "family": "dipole layers between amorphous silica and largely crystalline hafnia", "design": {"dopant": "Ga", "codopant": "Sn", "share": 25}, "added_cations_1e14_per_cm2": {"Ga": 5.44, "Sn": 1.81}, "method": "Learned potentials made this structure. NEP89 quenched the two films, and PET-MAD relaxed them, and then, with every mass set to 25 u, melted the middle of the stack at 5000 K, held it at 3200 K for 4.5 ps, cooled it to 1400 K in 9 ps and then to 100 K, and relaxed it. r²SCAN at 500 eV (PAW, Γ point, dipole correction) then relaxed it for up to 12 steps, towards 0.12 eV/Å. Atoms tagged 0 stayed where the potentials put them, and those tagged 2 moved as one body. The undoped stacks' and crystalline oxides' values were calculated beforehand in the DFT code, with the same PAW files. A threshold shift is the vacuum step of a blank, which is the same stack with a layer of HfO₂, less this stack's.", "check_against_measurements": "This method missed its check: for six elements, differences between mean shifts were 0.32 V off, where 0.25 was allowed and predicting no change gives 0.44. That supports a large change's direction, and not its size. The other quantities are unchecked. No measured shift was compared for Ga. No measured shift was compared for Sn.", "limits": "There is no silicon channel, gate metal or fixed charge, and the layer was put at the interface by hand. The potentials have no explicit long-range electrostatics. PET-MAD's energies favour large dipoles more than r²SCAN's do, so it probably exaggerates differences between layers. The slab's free faces can set its gap. The melt's height is fixed by an assumed volume for each oxide, which the added thickness mostly repeats.", "note": "This is one small glass. Its step scatters from glass to glass by 0.6 to 1.2 V, depending on the layer, so only the mean of many is a prediction. A state's shares are as the DFT code divides it among the atoms, and another division would give other shares.", "zero_of_the_shifts": "The blank only adds HfO₂ to HfO₂, which should shift nothing, yet its vacuum step lies 0.26 ± 0.05 V from that of the stack with no layer, for an unknown cause. So the zero of these shifts is unsure by about that much, and those from the blank were mostly more negative than the measured ones.", "threshold_shift_of_all_cells_V": {"mean": 0.078, "standard_error": 0.067, "cells": 119, "mean_from_the_stack_with_no_layer": 0.344}, "r2SCAN": {"vacuum_step_hafnia_less_silica_eV": -2.162, "slab_gap_eV": 3.335, "highest_filled_state_shares": {"O": 0.93, "Si": 0.0, "Hf": 0.04, "Ga": 0.02, "Sn": 0.0}, "lowest_empty_state_shares": {"O": 0.58, "Si": 0.02, "Hf": 0.08, "Ga": 0.15, "Sn": 0.17}, "threshold_shift_V": 0.304, "largest_force_left_eV_per_angstrom": 0.095, "dopants": {"Ga": {"effective_coordination_number": 4.04, "oxygen_bond_angstrom": 1.874, "share_of_its_oxygens_on_Si": 0.33, "share_of_its_oxygens_on_Hf": 0.48}, "Sn": {"effective_coordination_number": 4.05, "oxygen_bond_angstrom": 1.961, "share_of_its_oxygens_on_Si": 0.25, "share_of_its_oxygens_on_Hf": 0.38}}, "Si_O_Si_bridges": 44, "oxygens_on_one_Si": 8, "O_O_bonds": 0}, "structure_from_the_learned_potentials": {"cell_angstrom": [10.5, 10.5, 29.0], "elements": "O O Si O Si O O O O O Si Si O O O O O O O Si O O Si O O O O O Si O O O O Si O Si O Si O O Si O O O Si O O O Si O Si Si Si Si Si O O O O O O O O O Si Si Si Si O Si O Si Hf O O O Hf Hf O O O O O O Hf Hf O O O O O O O O O O O O O O O Hf Hf O O Hf Hf O O Hf Hf O O O Hf O O Hf Hf Hf O Hf O O O O O Hf O O Hf Hf O Hf O O O O Hf Hf O O Hf Hf O O O Ga O O O O O Sn O Ga Ga Sn O Ga O Ga Ga O O", "tags": "000100110111100000111011001101010000010101100100101111111100111110000000112212212121222121111221222222112111122221221122112121122211211112121112111111111111111111111", "positions_angstrom": [[3.497, 2.172, 6.384], [4.709, 10.22, 8.711], [0.591, 2.062, 8.746], [7.392, 2.573, 9.277], [2.102, 1.363, 6.394], [1.678, 7.81, 5.287], [0.918, 1.803, 10.31], [2.996, 3.907, 11.643], [9.574, 1.588, 8.403], [8.711, 1.076, 10.796], [6.037, 3.395, 9.279], [9.047, 5.28, 11.977], [5.5, 3.796, 10.739], [1.025, 2.388, 5.729], [9.637, 4.157, 6.477], [4.038, 8.484, 5.938], [7.383, 0.137, 8.353], [5.687, 0.768, 6.544], [4.894, 5.044, 13.054], [4.428, 4.71, 11.537], [9.753, 5.868, 10.577], [10.448, 8.305, 9.019], [4.5, 10.151, 10.288], [8.622, 3.685, 11.831], [1.365, 6.654, 7.667], [8.922, 6.267, 8.098], [8.35, 8.004, 10.348], [2.296, 7.709, 9.94], [2.509, 8.99, 6.044], [9.44, 8.207, 13.018], [2.26, 10.498, 5.519], [3.046, 0.241, 10.583], [4.19, 7.248, 8.315], [8.236, 1.189, 9.221], [9.948, 6.637, 5.752], [6.011, 10.142, 7.686], [7.526, 5.428, 6.058], [3.881, 7.376, 9.904], [5.747, 3.474, 6.459], [4.046, 2.71, 13.728], [4.978, 2.168, 6.999], [4.665, 7.831, 19.646], [7.824, 6.373, 12.257], [4.911, 2.234, 8.642], [9.001, 5.64, 6.606], [7.152, 9.182, 12.35], [5.216, 6.1, 6.419], [1.629, 1.094, 7.943], [1.661, 0.695, 11.249], [0.963, 3.523, 8.106], [4.73, 4.052, 14.361], [9.381, 7.073, 9.47], [6.384, 0.127, 12.423], [2.683, 2.964, 12.914], [8.162, 7.978, 11.985], [4.208, 6.024, 10.668], [3.732, 4.622, 15.507], [2.052, 1.525, 12.596], [6.573, 4.87, 8.512], [2.074, 9.091, 7.597], [0.974, 8.105, 14.662], [5.723, 0.444, 10.968], [0.808, 9.937, 11.733], [7.261, 1.439, 12.818], [8.634, 2.047, 12.162], [6.244, 4.941, 6.905], [4.938, 7.596, 6.947], [1.471, 7.997, 8.592], [6.199, 8.6, 7.219], [1.042, 6.544, 6.068], [1.518, 5.007, 5.784], [0.704, 3.779, 6.504], [9.815, 8.817, 19.544], [1.095, 2.563, 19.757], [6.334, 6.495, 21.898], [9.834, 3.972, 21.708], [6.371, 3.763, 19.628], [8.083, 5.38, 22.19], [8.079, 9.259, 23.644], [7.041, 9.755, 15.519], [6.333, 3.97, 21.707], [10.088, 4.858, 18.335], [2.833, 6.494, 21.9], [8.996, 9.746, 17.753], [4.583, 5.38, 22.19], [1.082, 0.132, 22.176], [8.086, 6.82, 23.71], [9.786, 1.726, 13.248], [9.832, 1.251, 21.89], [1.003, 10.363, 19.834], [8.157, 7.721, 19.872], [8.165, 10.302, 20.103], [4.582, 5.171, 20.044], [4.58, 9.26, 23.648], [4.583, 6.819, 23.714], [1.294, 5.105, 20.123], [6.33, 9.223, 21.695], [4.581, 4.006, 23.659], [9.833, 6.497, 21.888], [4.581, 1.564, 23.705], [9.833, 9.226, 21.693], [6.334, 7.969, 23.281], [4.479, 6.297, 18.348], [6.31, 10.28, 18.292], [2.833, 9.22, 21.694], [8.354, 6.048, 18.021], [9.797, 3.489, 19.671], [0.941, 5.657, 16.135], [7.982, 2.485, 19.911], [1.082, 5.38, 22.189], [9.833, 7.968, 23.276], [1.084, 4.006, 23.661], [1.082, 1.563, 23.707], [2.874, 4.926, 18.07], [2.833, 7.969, 23.281], [2.832, 1.247, 21.889], [9.96, 7.344, 18.065], [4.739, 1.176, 18.314], [9.833, 2.713, 23.288], [6.332, 2.713, 23.287], [4.729, 2.626, 19.825], [1.155, 1.274, 18.085], [8.081, 4.006, 23.663], [2.932, 2.135, 18.191], [2.831, 3.97, 21.705], [4.181, 10.408, 19.821], [1.1, 7.776, 19.869], [4.581, 0.131, 22.175], [1.078, 6.819, 23.711], [6.332, 1.247, 21.892], [8.013, 0.97, 18.48], [2.864, 3.644, 19.644], [8.082, 1.564, 23.709], [2.681, 8.987, 19.429], [8.022, 5.059, 19.906], [6.001, 4.943, 17.921], [6.68, 7.561, 17.78], [1.081, 9.259, 23.647], [1.145, 6.22, 18.414], [8.082, 0.134, 22.175], [2.819, 7.46, 17.986], [1.91, 9.922, 17.522], [6.478, 8.748, 19.602], [2.832, 2.713, 23.285], [8.305, 4.576, 16.713], [1.554, 3.526, 13.964], [4.629, 8.574, 10.681], [2.018, 9.29, 15.76], [6.512, 2.365, 17.819], [5.12, 10.47, 13.394], [10.017, 5.37, 13.295], [4.424, 0.878, 16.409], [3.686, 8.697, 15.427], [10.177, 6.586, 14.824], [0.944, 0.062, 14.74], [0.618, 1.886, 14.477], [7.875, 8.658, 16.639], [5.128, 9.989, 15.262], [8.605, 7.125, 15.905], [0.32, 9.387, 13.372], [9.737, 1.936, 18.143], [1.969, 4.146, 15.778], [6.731, 3.804, 16.562], [6.164, 3.656, 14.919], [1.138, 2.462, 16.226]]}, "structure_after_r2SCAN": {"cell_angstrom": [10.5, 10.5, 29.0], "elements": "O O Si O Si O O O O O Si Si O O O O O O O Si O O Si O O O O O Si O O O O Si O Si O Si O O Si O O O Si O O O Si O Si Si Si Si Si O O O O O O O O O Si Si Si Si O Si O Si Hf O O O Hf Hf O O O O O O Hf Hf O O O O O O O O O O O O O O O Hf Hf O O Hf Hf O O Hf Hf O O O Hf O O Hf Hf Hf O Hf O O O O O Hf O O Hf Hf O Hf O O O O Hf Hf O O Hf Hf O O O Ga O O O O O Sn O Ga Ga Sn O Ga O Ga Ga O O", "tags": "000100110111100000111011001101010000010101100100101111111100111110000000112212212121222121111221222222112111122221221122112121122211211112121112111111111111111111111", "positions_angstrom": [[3.497, 2.172, 6.384], [4.709, 10.22, 8.711], [0.591, 2.062, 8.746], [7.396, 2.575, 9.276], [2.102, 1.363, 6.394], [1.678, 7.81, 5.287], [0.931, 1.816, 10.306], [2.957, 3.9, 11.563], [9.574, 1.588, 8.403], [8.706, 1.053, 10.791], [6.039, 3.392, 9.266], [9.01, 5.244, 11.895], [5.485, 3.795, 10.721], [1.025, 2.388, 5.729], [9.637, 4.157, 6.477], [4.038, 8.484, 5.938], [7.383, 0.137, 8.353], [5.687, 0.768, 6.544], [4.81, 5.125, 12.964], [4.381, 4.715, 11.458], [9.734, 5.864, 10.532], [10.448, 8.305, 9.019], [4.527, 10.163, 10.287], [8.566, 3.66, 11.762], [1.365, 6.654, 7.667], [8.922, 6.267, 8.098], [8.318, 7.995, 10.308], [2.294, 7.746, 9.944], [2.509, 8.99, 6.044], [9.438, 8.172, 12.939], [2.26, 10.498, 5.519], [3.101, 0.298, 10.62], [4.19, 7.248, 8.315], [8.236, 1.189, 9.221], [9.948, 6.637, 5.752], [6.011, 10.142, 7.686], [7.526, 5.428, 6.058], [3.873, 7.403, 9.891], [5.747, 3.474, 6.459], [4.042, 2.757, 13.644], [4.978, 2.168, 6.999], [4.552, 7.635, 19.286], [7.8, 6.344, 12.21], [4.911, 2.234, 8.642], [9.001, 5.64, 6.606], [7.138, 9.148, 12.333], [5.216, 6.1, 6.419], [1.629, 1.094, 7.943], [1.681, 0.707, 11.231], [0.963, 3.523, 8.106], [4.737, 4.107, 14.238], [9.375, 7.081, 9.446], [6.4, 0.108, 12.372], [2.66, 2.996, 12.864], [8.137, 7.946, 11.937], [4.175, 6.02, 10.591], [3.81, 4.659, 15.461], [2.017, 1.542, 12.601], [6.573, 4.87, 8.512], [2.074, 9.091, 7.597], [0.989, 8.021, 14.52], [5.797, 0.438, 10.901], [0.833, 9.932, 11.673], [7.27, 1.402, 12.821], [8.619, 2.038, 12.138], [6.244, 4.941, 6.905], [4.938, 7.596, 6.947], [1.471, 7.997, 8.592], [6.199, 8.6, 7.219], [1.042, 6.544, 6.068], [1.518, 5.007, 5.784], [0.704, 3.779, 6.504], [9.674, 8.691, 19.298], [0.901, 2.432, 19.517], [6.183, 6.332, 21.631], [9.683, 3.809, 21.441], [6.215, 3.621, 19.366], [7.933, 5.217, 21.923], [7.929, 9.096, 23.377], [7.008, 9.762, 15.349], [6.183, 3.808, 21.439], [9.936, 4.761, 18.197], [2.682, 6.332, 21.633], [8.926, 9.639, 17.494], [4.432, 5.218, 21.923], [0.931, -0.031, 21.909], [7.936, 6.657, 23.443], [9.786, 1.75, 13.206], [9.682, 1.089, 21.623], [0.847, 10.224, 19.613], [8.015, 7.57, 19.629], [8.018, 10.155, 19.823], [4.375, 5.013, 19.735], [4.43, 9.097, 23.381], [4.433, 6.656, 23.446], [1.243, 4.991, 19.874], [6.18, 9.06, 21.428], [4.431, 3.843, 23.392], [9.683, 6.335, 21.621], [4.43, 1.401, 23.438], [9.683, 9.063, 21.426], [6.183, 7.807, 23.014], [4.298, 6.088, 18.009], [6.159, 10.134, 18.017], [2.682, 9.058, 21.427], [8.211, 5.941, 17.799], [9.586, 3.312, 19.411], [0.86, 5.587, 15.999], [7.786, 2.307, 19.647], [0.931, 5.217, 21.922], [9.683, 7.805, 23.008], [0.933, 3.843, 23.394], [0.932, 1.401, 23.44], [2.649, 4.669, 17.735], [2.682, 7.806, 23.014], [2.682, 1.084, 21.622], [9.817, 7.234, 17.821], [4.595, 1.024, 18.104], [9.682, 2.551, 23.021], [6.182, 2.55, 23.02], [4.595, 2.473, 19.591], [0.99, 1.119, 17.884], [7.931, 3.843, 23.396], [2.78, 1.914, 18.053], [2.681, 3.808, 21.438], [4.107, 10.208, 19.615], [0.96, 7.652, 19.629], [4.431, -0.032, 21.907], [0.928, 6.656, 23.443], [6.182, 1.084, 21.625], [7.86, 0.814, 18.19], [2.694, 3.473, 19.408], [7.932, 1.401, 23.442], [2.567, 8.806, 19.189], [7.851, 4.897, 19.677], [5.904, 4.836, 17.674], [6.645, 7.479, 17.482], [0.931, 9.096, 23.38], [0.977, 6.095, 18.182], [7.932, -0.029, 21.908], [2.654, 7.276, 17.732], [1.871, 9.781, 17.368], [6.332, 8.596, 19.321], [2.682, 2.55, 23.017], [8.231, 4.428, 16.557], [1.58, 3.557, 13.95], [4.63, 8.584, 10.686], [2.026, 9.183, 15.607], [6.352, 2.23, 17.554], [5.068, 10.457, 13.257], [10.024, 5.297, 13.17], [4.265, 0.811, 16.182], [3.702, 8.579, 15.308], [10.17, 6.522, 14.663], [0.933, -0.001, 14.661], [0.656, 1.857, 14.385], [7.831, 8.543, 16.361], [5.084, 9.928, 15.107], [8.526, 7.002, 15.638], [0.323, 9.338, 13.28], [9.569, 1.808, 17.877], [2.019, 4.113, 15.796], [6.664, 3.666, 16.342], [6.209, 3.688, 14.661], [1.106, 2.404, 16.137]]}, "run_times": ["melt and quench of 2 cells with the learned potential PET-MAD, 64 runs (165 atoms): 4,170 to 7,216 s each on 4 vCPUs (AMD EPYC).", "r²SCAN relaxation, 128 runs (165 atoms): 129 to 1,462 s each on 16 vCPUs (AMD EPYC, Intel Xeon).", "HSE06 single point, 4 runs (165 atoms): 573 to 1,313 s each on 16 vCPUs (AMD EPYC, Intel Xeon)."]}